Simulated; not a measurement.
{"fragment": "CCCC", "formula": "C4", "face": "NiSi₂(111)", "about": "Part of a survey of atoms and small clusters of C, B, Si and P, some with N or O, which a precursor or co-reactant might leave in the thermal atomic layer deposition of NiSi2 on itself. The slab was cut from the crystal at rev-vdW-DF2's lattice (a = 5.437 Å), and is 10.9 Å thick, with its lowest 50% of atoms held and Si outermost. In rev-vdW-DF2 it had the lowest surface energy of 18 endings of 9 low-index faces that aren't polar, each in its smallest cell, at chemical potentials midway between those of the film's equilibria with its two neighbouring solids. In rev-vdW-DF2's tests of this slab with Cl, CO and an adatom, a finer k-mesh than the energies' moved an energy of adsorption by up to 0.02 eV (2.5%), a wider cell (where the site was the same) by 0.009 eV (1.1%), and more held layers by 0.01 eV (1.2%), where the percentages are of those energies' mean size.", "method": "Plane-wave PAW DFT. rev-vdW-DF2 made the structures and vibrations, from starts that learned potentials proposed, and r²SCAN+rVV10, optB88-vdW and RPBE are single points on those structures. optB88-vdW is close kin to rev-vdW-DF2, so their agreement shows little, and RPBE has no dispersion, so it binds large fragments too weakly. A star marks what is adsorbed. Each fragment is alone in its cell on a clean face, where a film that grows is crowded and rough. Energies are electronic, with no zero-point energy unless they say so. The slab is Ni36Si72, with its lowest 54 atoms held, in a cell of 1.15 nm² by 27.5 Å, with a dipole correction. Its k-mesh is 2×2 shifted for structures and 3×3 shifted for energies, which are extrapolated from a Gaussian smearing of 0.2 eV. Each energy had a search for lower electronic states. rev-vdW-DF2's also tested for a magnet, and the other methods have spin only where it found one. Free molecules and solids were relaxed in rev-vdW-DF2 too, in cells and meshes of their own, and each method has one cutoff for them and the slab. Atoms count as bonded within 1.22 times the sum of their covalent radii plus 0.1 Å, and hollows of different stacking aren't told apart. Wavenumbers are with the slab held still, so by the reduced mass the stretch of a bond to one of its atoms is too low, by up to about half where that atom is much the lighter.", "search": "The learned potential PET-MAD relaxed 112 starts, which were made by docking it at random sites. It then tried 64 changes to the lowest. Another learned potential relaxed 144 more starts. DFT relaxed 4 of the proposed structures.", "known_errors": ["Against 9 binding energies of H, O and small molecules on Ru, Rh and Ir, derived from measurements, the mean absolute error was 0.33 eV (29% of the mean size) in rev-vdW-DF2, 0.49 (43%) in r²SCAN+rVV10, 0.33 (29%) in optB88-vdW and 0.29 (25%) in RPBE. In rev-vdW-DF2, all of them were too strong. RPBE's error is mostly that of NH₃ and two alkanes, which it binds too weakly or not at all. In rev-vdW-DF2, 7 differences between them of over 0.2 eV (0.61 on average) were 25% off, and 100% had the right sign. So rev-vdW-DF2 missed our pass mark (0.2 eV and 25%, with differences under 50% off and 85% right in sign). Trends between faces are barely tested. No measured case had a halogen, a precursor or a large ligand, or was on Mo or a compound.", "No measured case had B, Si, P, a bare cluster or a C–C scission, and the error in an energy of formation grows with each atom.", "A random 75 early fragments were searched again, about three times as hard and from another seed. In rev-vdW-DF2 that found a state over 0.1 eV lower (3% of a mean formation energy) in 6 of them, by at most 0.8 eV. The larger ones among them had had about 50 to 65 starts on PET-MAD, where later ones have 112."], "first_starts_that_became_something_else_on_PET-MAD": {"cyclo[C(C)CC]*": 1, "[C]1[C]2[C][C]12*": 1}, "formation_energy_eV": {"reaction": "4 CH4(g) → CCCC* + 8 H2(g)", "rev-vdW-DF2": 8.72, "r²SCAN+rVV10": 9.7, "optB88-vdW": 8.6, "RPBE": 9.81, "range": "1.21 eV, 13% of their mean size (1.10 eV without RPBE)", "signs": "agree"}, "formation_energy_per_atom_eV": {"rev-vdW-DF2": 2.18, "r²SCAN+rVV10": 2.43, "optB88-vdW": 2.15, "RPBE": 2.45}, "in_rev-vdW-DF2": {"bonded": "C to 1 Ni and 2 Si (×2); C to 1 Si; C to 1 Ni and 1 Si", "bonds_to_the_slab_Å": {"C1–Si(s)": [1.86, 1.92], "C1–Ni(s)": [2.06], "C2–Si(s)": [1.95, 2.36], "C2–Ni(s)": [2.13], "C3–Si(s)": [1.94], "C4–Si(s)": [1.83], "C4–Ni(s)": [2.03]}, "own_bonds_Å": {"C1–C2": 1.46, "C2–C3": 1.5, "C3–C4": 1.34}, "bader_charge_e": -3.56, "bader_charges_e": {"C1": -1.4, "C2": -0.63, "C3": -0.6, "C4": -0.93}, "work_function_eV": {"clean": 4.74, "with_it": 4.79}, "d_band_centre_of_the_bonded_atoms_when_clean_eV": -2.67, "largest_move_of_a_slab_atom_Å": 1.09, "poses_and_their_eV_above_it_on_the_structures_mesh": [["C to 1 Ni and 2 Si (×2); C to 1 Si; C to 1 Ni and 1 Si", 0.0], ["C to 1 Si (×2); C to 1 Ni and 2 Si", 0.19], ["C to 1 Si (×2)", 0.2], ["C to 1 Si (×2); C to 1 Ni and 1 Si", 0.22]], "structure_Å": "C1 0.00 0.00 1.04; C2 -0.64 -1.31 1.12; C3 0.43 -2.35 1.23; C4 0.52 -3.66 0.97; Ni(s) -0.28 -0.68 -0.88; Si(s) 1.66 -0.92 0.74; Si(s) -0.37 1.58 0.12; Si(s) -2.23 -1.75 0.10; Ni(s) 1.58 -4.00 -0.73; Si(s) -0.46 -4.97 0.15"}, "notes_on_the_results": {"doubts": ["It moves an atom of the slab by 1.09 Å, so it doesn't simply lie on the face as that was cut."]}, "run_times": ["a search for a fragment's poses with the learned potential PET-MAD (112 atoms): 821 s on 16 vCPUs (Intel Xeon).", "relaxations with a learned potential, and not DFT (112 atoms): 10 s on one shared H100.", "rev-vdW-DF2 relaxation of a slab, 5 runs (108 to 112 atoms): 33 to 107 s each on 16 vCPUs (AMD EPYC).", "rev-vdW-DF2 single point on a slab, with a search for lower electronic states, 3 runs (108 to 112 atoms): 26 to 375 s each on 16 vCPUs (AMD EPYC).", "r²SCAN+rVV10 single point on a slab, with a search for lower electronic states, 2 runs (108 to 112 atoms): 128 to 544 s each on 16 vCPUs (AMD EPYC, Intel Xeon).", "optB88-vdW single point on a slab, with a search for lower electronic states, 2 runs (108 to 112 atoms): 47 to 125 s each on 16 vCPUs (AMD EPYC, Intel Xeon).", "RPBE single point on a slab, with a search for lower electronic states, 2 runs (108 to 112 atoms): 45 to 63 s each on 16 vCPUs (AMD EPYC).", "rev-vdW-DF2 force constants of an adsorbate by finite differences in the DFT code (112 atoms): 373 s on 16 vCPUs (AMD EPYC)."]}